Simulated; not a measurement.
{"formula": "MgCr2Se4", "space_group": "Fd-3m", "property": "magnetocrystalline anisotropy and orbital moments", "method": {"name": "r²SCAN with spin–orbit coupling, by second variation with a local stand-in for r²SCAN's exchange–correlation kernel in the spins' response", "program": "dft", "known_error": "We haven't tested its orbital moments against measurements."}, "notes": ["The crystal and its order are cubic, so to second order in the coupling no direction is favoured. The fourth-order constant that is left isn't calculated.", "Orbital moments are means over a site's atoms, within atomic spheres, in second variation, and positive where parallel to the atom's spin.", "The finest k-mesh has 27 points, with 170 empty bands and a smearing of 0.05 eV.", "The remaining notes are on the crystal's structure and ground state.", "r²SCAN can choose the wrong magnetic order, or give one to a crystal that really has none."], "caution": "The crystal's structure or ground state is in some doubt; see the notes after the results.", "values": {"anisotropy_constant_MJ_per_m3": null, "spin_magnetisation_T": 0.45, "orbital_moments_μB": {"spins along a": {"Cr": -0.003, "Se": 0.003}}}, "structure": {"origin_choice": 2, "cell": {"a": 10.717}, "sites": [["Mg", "8a", 0.125, 0.125, 0.125], ["Cr", "16d", 0.5, 0.5, 0.5], ["Se", "32e", 0.2623, 0.2623, 0.2623]], "relaxed_in": "r²SCAN", "starting_structure": "a calculated one from the Materials Project"}, "ground_state": {"method": "r²SCAN", "program": "dft", "energy_above_hull_meV_per_atom": 0, "magnetic_order": "ferromagnetic"}, "notes_on_the_results": {"notes": ["Spin–orbit coupling is added to the collinear state by second variation. In r²SCAN the spin moments within atomic spheres are Cr 2.95, Se −0.10 μB. Without spin–orbit coupling, and on a rough k-mesh, the gap is about 1.4 eV.", "The remaining notes are on the crystal's structure and ground state.", "Without a U, the gap in r²SCAN of a compound with moments on an open d shell can be several times too narrow."]}, "run_times": {"this_property": ["r²SCAN single point with force-theorem magnetic anisotropy (14 atoms, 3×3×3 k-mesh, spin-polarised): 39 s on 4 vCPUs (AMD EPYC)."]}}